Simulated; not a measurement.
{"formula": "CdBeS2", "space_group": "I-42d", "property": "band gap under pressure", "method": {"name": "r²SCAN, from cells of slightly less and more volume with the shape and atoms relaxed, at 0 K", "program": "dft", "known_error": "In our tests of r²SCAN on nine mostly stiff crystals without moments, the gap's dE/d ln V was on average 1.0 eV from the measured one and its dE/dP 7 meV per GPa, though a soft crystal's error per GPa can be many times that."}, "notes": ["The remaining notes are on the crystal's structure and ground state.", "The gap in r²SCAN is typically 20 to 30% too narrow, by our tests."], "values": {"gap_slope_with_pressure_meV_per_GPa": 42.3, "gap_slope_with_log_volume_eV": -3.21, "least_direct_gap_slope_with_log_volume_eV": -3.21, "hydrostatic_bulk_modulus_GPa": 75.9}, "structure": {"cell": {"a": 5.47, "c": 10.183}, "sites": [["Cd", "4a", 0, 0, 0], ["Be", "4b", 0, 0, 0.5], ["S", "8d", 0.3137, 0.25, 0.125]], "relaxed_in": "r²SCAN", "starting_structure": "a calculated one from the Alexandria database"}, "ground_state": {"method": "r²SCAN", "program": "dft", "energy_above_hull_meV_per_atom": 36, "band_gap_eV": 2.97, "magnetic_order": "none"}, "notes_on_the_results": {"notes": ["With 2% less and more volume (steps of 0.02 in ln V), and the shape and atoms relaxed, the pressure changes by +1.58 and −1.46 GPa, which is a bulk modulus of 75.9 GPa. Each 1% of volume changes a by 0.26% and c by 0.48%.", "The r²SCAN gap changes by +64 meV when squeezed and by −64 meV when stretched, so dE/d ln V is −3.21 eV and dE/dP is 42.3 meV per GPa.", "The gap stays direct, so the least direct gap has nearly the same slope."]}, "run_times": {"this_property": ["r²SCAN relaxation in a fixed cell, 7 runs (8 atoms, 245 k-points): from 6 s to 11 s (both of those: 1 step) on 4 vCPUs (AMD EPYC), summing to 61 s.", "r²SCAN single point with band energies, 3 runs (8 atoms, 75 k-points, bands at 40 k-points): 5 to 7 s each on 4 vCPUs (AMD EPYC), summing to 18 s.", "Together these used 5.3 vCPU-minutes."]}}